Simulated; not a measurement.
{"formula": "NiCr2GeO6", "space_group": "R3", "property": "electronic permittivity and Born charges", "method": {"name": "HSE06 perturbation theory, with the ions held, on the structure from r²SCAN+U (U = 2.4 eV on Ni and 1 eV on Cr), in its magnetic order", "program": "dft", "known_error": "In our tests of HSE06 on 15 magnetic insulators, beside four in which it gave no value or didn't finish, the electronic permittivity was typically 6% from the measured one, and no crystal's mean error was much over 10%, except in two compounds of Eu, whose values were 20 and 51% too high."}, "notes": ["The indices and the reflectance, at normal incidence, hold well below the gap and above the vibrations, and the polarisability is by Clausius and Mossotti's relation. A single permittivity is a mean over directions, and the single index and the reflectance follow from the mean electronic permittivity. The principal indices are listed lowest first, and the birefringence is their spread.", "Tensors have x along a and y in the plane of a and b, and a Born tensor is that of the atom at its site's listed position, with a row for each direction of the field. An element's sites are numbered in the structure's order.", "The structure's stability wasn't tested in HSE06.", "The remaining notes are on the crystal's structure and ground state.", "In our tests on oxides, the gap in r²SCAN with a U missed measured ones by 0.5 eV on average, and was about as often too wide as too narrow.", "r²SCAN+U can choose the wrong magnetic order, or give one to a crystal that really has none."], "structure": {"cell": {"a": 4.976, "c": 13.542}, "sites": [["Ni", "3a", 0, 0, 0], ["Cr", "3a", 0, 0, 0.2026], ["Cr", "3a", 0, 0, 0.704], ["Ge", "3a", 0, 0, 0.505], ["O", "9b", 0.0104, 0.357, 0.7755], ["O", "9b", 0.045, 0.6753, 0.2689]], "relaxed_in": "r²SCAN+U (U = 2.4 eV on Ni and 1 eV on Cr)", "starting_structure": "a calculated one from the Alexandria database"}, "values": {"electronic_permittivity": 4.72, "refractive_index": 2.17, "principal_refractive_indices": [2.168, 2.168, 2.18], "birefringence": 0.012, "reflectance_below_the_gap": 0.137, "electronic_polarisability_Å3_per_formula_unit": 12.8, "electronic_permittivity_tensor": [[4.7, 0, 0], [0, 4.7, 0], [0, 0, 4.75]], "born_charges_e": [{"site": "Ni", "mean": 2.14, "tensor": [[2.1, 0.08, 0], [-0.08, 2.1, 0], [0, 0, 2.22]]}, {"site": "Cr1", "mean": 3.23, "tensor": [[3.33, -0.29, 0], [0.29, 3.33, 0], [0, 0, 3.03]]}, {"site": "Cr2", "mean": 3.33, "tensor": [[3.16, 0.19, 0], [-0.19, 3.16, 0], [0, 0, 3.69]]}, {"site": "Ge", "mean": 4.1, "tensor": [[4.1, -0.05, 0], [0.05, 4.1, 0], [0, 0, 4.11]]}, {"site": "O1", "mean": -2.18, "tensor": [[-2.09, -0.09, 0.45], [-0.16, -2.25, -0.54], [0.64, -0.64, -2.2]]}, {"site": "O2", "mean": -2.09, "tensor": [[-2.33, 0.28, -0.3], [0.3, -1.78, 0.55], [-0.28, 0.63, -2.15]]}]}, "ground_state": {"method": "r²SCAN+U", "program": "dft", "energy_above_hull_meV_per_atom": 25, "magnetic_order": "ferrimagnetic"}, "run_times": {"this_property": ["HSE06 single point (10 atoms, 4×4×4 k-mesh, spin-polarised): 21 s on 16 vCPUs (AMD EPYC).", "HSE06 DFPT permittivity and Born charges with their ground state (10 atoms, 4×4×4 k-mesh, further k-points of its own for the field's response, spin-polarised): 2.5 min on 16 vCPUs (AMD EPYC).", "Together these used 46 vCPU-minutes."]}}